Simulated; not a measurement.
{"formula": "LaTiAsO2", "space_group": "Cmcm", "property": "electric field gradients and quadrupole couplings", "method": {"name": "r²SCAN", "program": "dft", "known_error": "In our tests on 74 crystals, 83 quadrupole couplings of various elements lay typically 10% from the measured ones, and within 25% four times in five, though small ones can be far off."}, "notes": ["The gradients are for atoms at rest. Vzz is the tensor's principal value of largest size. A coupling is the size of eQVzz/h, for the isotope's tabulated quadrupole moment Q (Stone, IAEA, INDC(NDS)-0833, 2021)."], "caution": "Some of these results are doubtful; see the notes after them.", "values": {"sites": {"La": {"Vzz_1e21_V_per_m2": 12.9, "asymmetry": 0.56, "isotope": "139La", "quadrupole_coupling_size_MHz": 64.3, "highest_NQR_line_MHz": 13.3}, "Ti": {"Vzz_1e21_V_per_m2": -14.6, "asymmetry": 0.01, "isotope": "49Ti", "quadrupole_coupling_size_MHz": 86.9, "highest_NQR_line_MHz": 18.6}, "As": {"Vzz_1e21_V_per_m2": -16.0, "asymmetry": 0.18, "Vzz_axis": "along b", "isotope": "75As", "quadrupole_coupling_size_MHz": 121, "highest_NQR_line_MHz": 60.6}, "O": {"Vzz_1e21_V_per_m2": -1.22, "asymmetry": 0.5, "isotope": "17O", "quadrupole_coupling_size_MHz": 0.753, "highest_NQR_line_MHz": 0.216}}}, "structure": {"cell": {"a": 3.796, "b": 11.726, "c": 7.131}, "sites": [["La", "4c", 0, 0.2733, 0.25], ["Ti", "4a", 0, 0, 0], ["As", "4c", 0, 0.5441, 0.25], ["O", "8f", 0, 0.1583, 0.5503]], "relaxed_in": "r²SCAN", "starting_structure": "a guess, made by putting other elements into another crystal's structure, and relaxing or resizing it with learned potentials"}, "ground_state": {"method": "r²SCAN", "program": "dft", "energy_above_hull_meV_per_atom": 0, "magnetic_order": "none"}, "notes_on_the_results": {"notes": ["By Löwdin's projections, As's p orbital along the axis of Vzz holds 1.42 electrons, and the two across it 1.24 each on average. These counts move charge from anions to cations, so they compare only between sites with like neighbours, and to about 0.03 electron. In our tests an imbalance of under 0.2 electron followed the gradient poorly.", "At La, Ti and O, a coarser mesh of k-points may change the gradient by up to a quarter, or by 0.04 × 10²¹ V/m² where it is small.", "The remaining notes are on the crystal's structure and ground state.", "The ground state's bands, in r²SCAN, touch or overlap only slightly, and that functional can close a real gap."]}, "run_times": {"this_property": ["r²SCAN single point with electric field gradients, 2 runs (10 atoms): 13 s (1,152 k-points) and 20 s (2,400 k-points) on 16 vCPUs (AMD EPYC).", "r²SCAN single point (10 atoms, 540 k-points): 32 s on 4 vCPUs (AMD EPYC).", "Together these used 11 vCPU-minutes."]}}